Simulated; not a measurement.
{"formula": "BiTiAsO5", "space_group": "P-1", "property": "orbital make-up of the electronic states", "method": {"name": "r²SCAN+rVV10, with Löwdin's projections of the states", "program": "our DFT code", "known_error": "In our tests on 61 crystals, our DFT code and VASP agreed within 0.05 eV on a centre and 1 point on a share nine times in ten, but another choice of orbitals often changes a share by 10 to 60% of itself, and typically moves a centre by 0.1 eV, or by 0.3 for an early metal's d and 0.7 for a metal's p."}, "notes": ["Our DFT code projects the states on free atoms' orbitals, made orthogonal by Löwdin's method, and our own script averages over energy, so counts and shares are approximate.", "A shell's centre is the mean energy of the middle 80% of its filled states, over all its element's atoms, and its marks are the means around their 10% and 90% points. Its count includes its share of the bonds, so a formally empty shell has one too.", "What a shell has below the lowest energy that is counted, as in the 2s bands of N, O and F, is left out, so its count can be short.", "Energies are from the valence-band top, and states are counted down to −12 eV, or −17 for Bi 6s and As 4s. A shell may have gaps between its marks, so its centre is a mean and needn't be a level. Weight in a distant band can pull a mark far out, and the centre too.", "The shares of the highest filled and the lowest empty state are means over any states that are degenerate with them. Those within 0.3 eV can differ, since a flatter band nearby can outweigh that state.", "The rest of the states lies in shells that aren't named, such as most elements' outer s, or in no orbital, as between the atoms. Most metals' empty p shells aren't projected on, so their neighbours' counts and shares take in part of that weight.", "These states are calculated without spin–orbit coupling, which would split Bi 6p.", "The remaining notes are on the crystal's structure and ground state.", "Without spin–orbit coupling, a wide gap in r²SCAN+rVV10 of an oxide of Bi is typically within about 10% of the measured edge of absorption."], "caution": "The crystal's structure or ground state is in some doubt; see the notes after the results.", "structure": {"cell": {"a": 5.085, "b": 6.708, "c": 7.444, "alpha": 69.3, "beta": 77.16, "gamma": 70.77}, "sites": [["Bi", "2i", 0.0667, 0.1798, 0.2544], ["Ti", "2i", 0.348, 0.1609, 0.6421], ["As", "2i", 0.3179, 0.6083, 0.1881], ["O", "2i", 0.0458, 0.8285, 0.2552], ["O", "2i", 0.2241, 0.3817, 0.3764], ["O", "2i", 0.2727, 0.949, 0.5059], ["O", "2i", 0.3967, 0.3892, 0.7142], ["O", "2i", 0.4817, 0.9325, 0.8399]], "relaxed_in": "r²SCAN+rVV10", "starting_structure": "a calculated one from the Open Quantum Materials Database"}, "values": {"filled_shells": {"Bi 6s": {"electrons_per_atom": 1.7, "centre_eV": -8.65, "lower_mark_eV": -10.5, "upper_mark_eV": -1.9}, "Bi 6p": {"electrons_per_atom": 1.4, "centre_eV": -3.97, "lower_mark_eV": -5.9, "upper_mark_eV": -1.6}, "Ti 3d": {"electrons_per_atom": 2.0, "centre_eV": -3.6, "lower_mark_eV": -6.1, "upper_mark_eV": -1.5}, "As 4s": {"electrons_per_atom": 1.3, "centre_eV": -6.99, "lower_mark_eV": -10.1, "upper_mark_eV": -0.4}, "As 4p": {"electrons_per_atom": 1.7, "centre_eV": -4.2, "lower_mark_eV": -6.0, "upper_mark_eV": -0.7}, "O 2p": {"electrons_per_atom": 4.9, "centre_eV": -3.18, "lower_mark_eV": -6.4, "upper_mark_eV": -1.2}}, "shares_within_0.3_eV_of_the_valence_band_top_percent": {"O 2p": 58, "As 4s": 19, "As 4p": 14, "Ti 3d": 4, "Bi 6s": 1, "Bi 6p": 1, "the rest": 3}, "shares_within_0.3_eV_of_the_conduction_band_bottom_percent": {"Ti 3d": 65, "Bi 6p": 13, "O 2p": 9, "As 4p": 6, "As 4s": 1, "Bi 6s": 1, "the rest": 5}, "shares_of_the_highest_filled_state_percent": {"O 2p": 60, "As 4s": 18, "As 4p": 14, "Ti 3d": 4, "Bi 6p": 1, "Bi 6s": 1, "the rest": 2}, "shares_of_the_lowest_empty_state_percent": {"Ti 3d": 50, "Bi 6p": 18, "As 4p": 12, "O 2p": 9, "Bi 6s": 2, "As 4s": 2, "the rest": 7}}, "ground_state": {"method": "r²SCAN+rVV10", "program": "our DFT code", "energy_above_hull_meV_per_atom": 73, "magnetic_order": "none"}, "notes_on_the_results": {"notes": ["The remaining notes are on the crystal's structure and ground state.", "Started from a learned potential's guess instead, DFT relaxes the crystal into another form, with space group P-1 and 13.48 Å³ per atom, which is 25 meV per atom lower, and which the energy above the hull doesn't count."]}, "run_times": {"this_property": ["Our DFT code, r²SCAN+rVV10 single point with density of states (16 atoms, 96 k-points, 864-point k-mesh for the density of states): 46 s on 16 vCPUs (AMD EPYC)."]}}